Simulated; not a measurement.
{"formula": "SrGe(PO4)2", "space_group": "C2/m", "property": "effective masses", "method": {"name": "r²SCAN without spin–orbit coupling or phonons, as the bare bands' conductivity masses, averaged over each edge's carriers at 300 K", "program": "The DFT code and BoltzTraP2 26.3.1", "known_error": "In our tests against HSE06 with spin–orbit coupling, r²SCAN's mean masses were 8% off for the electrons of 12 semiconductors and 13% off for the holes of nine, which were mostly too light."}, "notes": ["A carrier's mass is the harmonic mean over directions.", "The distance to the next band is the least at one k-point, among the states within 0.1 eV of the edge.", "Coordinates of k are in the reciprocal axes of the conventional cell.", "The remaining notes are on the crystal's structure and ground state.", "A measured crystal that otherwise matches it is reported with a distortion to a lower symmetry, which the calculated one lacks.", "The gap in r²SCAN is typically 20 to 30% too narrow, by our tests."], "values": {"electron_mass_mₑ": 0.66, "electron_masses_by_direction_mₑ": {"along b": 0.47, "at 32° from c": 0.78, "at 32° from the normal to the bc plane": 0.9}, "electron_density_of_states_mass_mₑ": 0.66, "effective_density_of_conduction_states_at_300_K_per_cm3": 1.4e+19, "conduction_bottom_at": "Γ", "distance_to_the_next_conduction_band_eV": 1.77, "hole_mass_mₑ": 2.1, "hole_masses_by_direction_mₑ": {"at 31° from c": 1.4, "along b": 1.4, "at 31° from the normal to the bc plane": 22}, "hole_density_of_states_mass_mₑ": 3.5, "effective_density_of_valence_states_at_300_K_per_cm3": 1.6e+20, "valence_top_at": "zone-boundary point k = (1, 0, 0)", "distance_to_the_next_valence_band_eV": 0.14}, "structure": {"cell": {"a": 7.849, "b": 5.091, "c": 7.349, "beta": 94.32}, "sites": [["Sr", "2a", 0, 0, 0], ["Ge", "2c", 0, 0, 0.5], ["P", "4i", 0.3681, 0, 0.7068], ["O", "4i", 0.2319, 0, 0.5476], ["O", "4i", 0.3089, 0, 0.8971], ["O", "8j", 0.0181, 0.252, 0.3131]], "relaxed_in": "r²SCAN", "starting_structure": "a calculated one from the Materials Project"}, "ground_state": {"method": "r²SCAN", "program": "dft", "energy_above_hull_meV_per_atom": 0, "magnetic_order": "none"}, "run_times": {"this_property": ["r²SCAN single point with band energies (12 atoms, 64 k-points, bands at 105 k-points): 13 s on 4 vCPUs (AMD EPYC).", "r²SCAN single point with band energies, 4 runs (12 atoms, 64 k-points): from 7 s (bands at 254 k-points) to 10 s (bands at 320 k-points) on 16 vCPUs (AMD EPYC), summing to 34 s.", "BoltzTraP2, band interpolation and Boltzmann transport (12 atoms, 3 bands, 610 irreducible k-points): 8 s on 4 vCPUs (AMD EPYC).", "Together these used 10 vCPU-minutes."]}}